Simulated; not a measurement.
{"series": "Ions by the loss of X from SiF2X, in the gas", "what_changes": "the ligand X", "about": "These values are gathered from the members' own records, and the series may have further members that aren't given here. A pair of members is compared in the methods that have both. The methods disagree on it if two put it in opposite orders, each by more than any stated margin, and it's otherwise too close to tell if one is within that margin. Signs are counted likewise. A percentage is null where the mean size is within the margin. Agreement between methods doesn't show that they're right.", "quantities": [{"quantity": "the threshold at 0 K of dissociative attachment, with the electron on what is lost, in eV", "methods_and_checks": ["A threshold is the least energy that an electron has to bring for the parts at rest, with no barrier or resonance calculated, and a negative one means that the step gives out energy. Single points in PySCF, in a triple-zeta basis with diffuse functions (quadruple zeta for CCSD(T)), on ωB97X-D3(BJ) structures, with a shared spin–orbit shift and, unless the value is vertical, zero-point energy. A member may never have been made. Each ion has the lowest form that any start reached. Other isomers weren't searched for, and may lie lower. Thresholds of attachment aren't checked against measurements."], "members": [{"member": "e⁻ + SiCpF2 → SiF2 + Cp⁻ (X = Cp)", "ωB97M-V": -0.96, "PBE0-D3(BJ)": -0.56, "r²SCAN-D4": -0.49, "B2GP-PLYP-D3(BJ)": -0.74, "CCSD(T)": -0.79}, {"member": "e⁻ + SiHF2 → SiF2 + H⁻ (X = H)", "ωB97M-V": 0.79, "PBE0-D3(BJ)": 1.24, "r²SCAN-D4": 1.32, "B2GP-PLYP-D3(BJ)": 1.24, "CCSD(T)": 1.01}, {"member": "e⁻ + SiMeF2 → SiF2 + CH3⁻ (X = Me)", "ωB97M-V": 1.58, "PBE0-D3(BJ)": 2.02, "r²SCAN-D4": 2.07, "B2GP-PLYP-D3(BJ)": 1.84, "CCSD(T)": 1.7}, {"member": "e⁻ + SiEtF2 → SiF2 + C2H5⁻ (X = Et)", "ωB97M-V": 1.7, "PBE0-D3(BJ)": 2.13, "r²SCAN-D4": 2.18, "B2GP-PLYP-D3(BJ)": 1.97, "CCSD(T)": 1.82}, {"member": "e⁻ + Si(nPr)F2 → SiF2 + nPr⁻ (X = nPr, propyl)", "ωB97M-V": 1.54, "PBE0-D3(BJ)": 1.95, "r²SCAN-D4": 1.97, "B2GP-PLYP-D3(BJ)": 1.78, "CCSD(T)": 1.63}, {"member": "e⁻ + Si(iPr)F2 → SiF2 + iPr⁻ (X = iPr, isopropyl)", "ωB97M-V": 1.6, "PBE0-D3(BJ)": 1.98, "r²SCAN-D4": 1.99, "B2GP-PLYP-D3(BJ)": 1.84, "CCSD(T)": 1.7}, {"member": "e⁻ + Si(nBu)F2 → SiF2 + nBu⁻ (X = nBu, butyl)", "ωB97M-V": 1.52, "PBE0-D3(BJ)": 1.95, "r²SCAN-D4": 1.96, "B2GP-PLYP-D3(BJ)": 1.78, "CCSD(T)": 1.61}, {"member": "e⁻ + Si(iBu)F2 → SiF2 + iBu⁻ (X = iBu, isobutyl)", "ωB97M-V": 1.43, "PBE0-D3(BJ)": 1.86, "r²SCAN-D4": 1.87, "B2GP-PLYP-D3(BJ)": 1.68, "CCSD(T)": 1.52}, {"member": "e⁻ + Si(tBu)F2 → SiF2 + tBu⁻ (X = tBu, tert-butyl)", "ωB97M-V": 1.37, "PBE0-D3(BJ)": 1.71, "r²SCAN-D4": 1.7, "B2GP-PLYP-D3(BJ)": 1.57, "CCSD(T)": 1.43}, {"member": "e⁻ + Si(CF3)F2 → SiF2 + CF3⁻ (X = CF3, trifluoromethyl)", "ωB97M-V": -0.54, "PBE0-D3(BJ)": -0.02, "r²SCAN-D4": 0.06, "B2GP-PLYP-D3(BJ)": -0.25, "CCSD(T)": -0.37}, {"member": "e⁻ + Si(vinyl)F2 → SiF2 + C2H3⁻ (X = vinyl, vinyl)", "ωB97M-V": 1.22, "PBE0-D3(BJ)": 1.7, "r²SCAN-D4": 1.77, "B2GP-PLYP-D3(BJ)": 1.55, "CCSD(T)": 1.39}, {"member": "e⁻ + SiPhF2 → SiF2 + Ph⁻ (X = Ph)", "ωB97M-V": 0.9, "PBE0-D3(BJ)": 1.4, "r²SCAN-D4": 1.46, "B2GP-PLYP-D3(BJ)": 1.22, "CCSD(T)": 1.06}, {"member": "e⁻ + Si(SiH3)F2 → SiF2 + SiH3⁻ (X = SiH3, silyl)", "ωB97M-V": -0.4, "PBE0-D3(BJ)": 0.05, "r²SCAN-D4": 0.11, "B2GP-PLYP-D3(BJ)": -0.01, "CCSD(T)": -0.23}, {"member": "e⁻ + Si(SiMe3)F2 → SiF2 + SiMe3⁻ (X = SiMe3, trimethylsilyl)", "ωB97M-V": 0.35, "PBE0-D3(BJ)": 0.84, "r²SCAN-D4": 0.88, "B2GP-PLYP-D3(BJ)": 0.66, "CCSD(T)": 0.43}, {"member": "e⁻ + SiF3 → SiF2 + F⁻ (X = F)", "ωB97M-V": 0.94, "PBE0-D3(BJ)": 1.29, "r²SCAN-D4": 1.5, "B2GP-PLYP-D3(BJ)": 1.16, "CCSD(T)": 1.16}, {"member": "e⁻ + SiF2Cl → SiF2 + Cl⁻ (X = Cl)", "ωB97M-V": -1.12, "PBE0-D3(BJ)": -0.72, "r²SCAN-D4": -0.58, "B2GP-PLYP-D3(BJ)": -0.88, "CCSD(T)": -0.94}, {"member": "e⁻ + SiF2Br → SiF2 + Br⁻ (X = Br)", "ωB97M-V": -1.54, "PBE0-D3(BJ)": -1.14, "r²SCAN-D4": -1.01, "B2GP-PLYP-D3(BJ)": -1.3, "CCSD(T)": -1.41}, {"member": "e⁻ + SiF2I → SiF2 + I⁻ (X = I)", "ωB97M-V": -2.01, "PBE0-D3(BJ)": -1.58, "r²SCAN-D4": -1.48, "B2GP-PLYP-D3(BJ)": -1.72, "CCSD(T)": -1.88}, {"member": "e⁻ + SiF2(NCO) → SiF2 + NCO⁻ (X = NCO, isocyanato)", "ωB97M-V": -0.72, "PBE0-D3(BJ)": -0.28, "r²SCAN-D4": -0.12, "B2GP-PLYP-D3(BJ)": -0.47, "CCSD(T)": -0.62}, {"member": "e⁻ + SiF2(NH2) → SiF2 + NH2⁻ (X = NH2, amido)", "ωB97M-V": 1.71, "PBE0-D3(BJ)": 2.11, "r²SCAN-D4": 2.21, "B2GP-PLYP-D3(BJ)": 1.93, "CCSD(T)": 1.8}, {"member": "e⁻ + SiF2(NHMe) → SiF2 + NHMe⁻ (X = NHMe, methylamido)", "ωB97M-V": 1.71, "PBE0-D3(BJ)": 2.09, "r²SCAN-D4": 2.17, "B2GP-PLYP-D3(BJ)": 1.97, "CCSD(T)": 1.84}, {"member": "e⁻ + SiF2(NHtBu) → SiF2 + NHtBu⁻ (X = NHtBu, tert-butylamido)", "ωB97M-V": 1.42, "PBE0-D3(BJ)": 1.82, "r²SCAN-D4": 1.86, "B2GP-PLYP-D3(BJ)": 1.66, "CCSD(T)": 1.51}, {"member": "e⁻ + SiF2(NMe2) → SiF2 + NMe2⁻ (X = NMe2, dimethylamido)", "ωB97M-V": 1.39, "PBE0-D3(BJ)": 1.72, "r²SCAN-D4": 1.77, "B2GP-PLYP-D3(BJ)": 1.65, "CCSD(T)": 1.55}, {"member": "e⁻ + SiF2(NEtMe) → SiF2 + NEtMe⁻ (X = NEtMe, ethylmethylamido)", "ωB97M-V": 1.26, "PBE0-D3(BJ)": 1.6, "r²SCAN-D4": 1.64, "B2GP-PLYP-D3(BJ)": 1.51, "CCSD(T)": 1.41}, {"member": "e⁻ + SiF2(NEt2) → SiF2 + NEt2⁻ (X = NEt2, diethylamido)", "ωB97M-V": 1.16, "PBE0-D3(BJ)": 1.5, "r²SCAN-D4": 1.52, "B2GP-PLYP-D3(BJ)": 1.41, "CCSD(T)": 1.29}, {"member": "e⁻ + SiF2(NiPr2) → SiF2 + NiPr2⁻ (X = NiPr2, diisopropylamido)", "ωB97M-V": 1.08, "PBE0-D3(BJ)": 1.44, "r²SCAN-D4": 1.46, "B2GP-PLYP-D3(BJ)": 1.32}, {"member": "e⁻ + SiF2(OH) → SiF2 + OH⁻ (X = OH, hydroxo)", "ωB97M-V": 1.49, "PBE0-D3(BJ)": 1.87, "r²SCAN-D4": 2.02, "B2GP-PLYP-D3(BJ)": 1.69, "CCSD(T)": 1.62}, {"member": "e⁻ + SiF2(OMe) → SiF2 + OCH3⁻ (X = OMe, methoxo)", "ωB97M-V": 1.15, "PBE0-D3(BJ)": 1.45, "r²SCAN-D4": 1.59, "B2GP-PLYP-D3(BJ)": 1.42, "CCSD(T)": 1.34}, {"member": "e⁻ + SiF2(OEt) → SiF2 + OEt⁻ (X = OEt, ethoxo)", "ωB97M-V": 1.06, "PBE0-D3(BJ)": 1.36, "r²SCAN-D4": 1.47, "B2GP-PLYP-D3(BJ)": 1.32, "CCSD(T)": 1.23}, {"member": "e⁻ + SiF2(OiPr) → SiF2 + OiPr⁻ (X = OiPr, isopropoxo)", "ωB97M-V": 0.98, "PBE0-D3(BJ)": 1.3, "r²SCAN-D4": 1.4, "B2GP-PLYP-D3(BJ)": 1.24, "CCSD(T)": 1.14}, {"member": "e⁻ + SiF2(OtBu) → SiF2 + OtBu⁻ (X = OtBu, tert-butoxo)", "ωB97M-V": 0.96, "PBE0-D3(BJ)": 1.3, "r²SCAN-D4": 1.39, "B2GP-PLYP-D3(BJ)": 1.22, "CCSD(T)": 1.1}, {"member": "e⁻ + SiF2(OSiH3) → SiF2 + SiH3O⁻ (X = OSiH3, siloxo)", "ωB97M-V": 0.23, "PBE0-D3(BJ)": 0.58, "r²SCAN-D4": 0.69, "B2GP-PLYP-D3(BJ)": 0.54, "CCSD(T)": 0.42}, {"member": "e⁻ + SiF2(OSiMe3) → SiF2 + OSiMe3⁻ (X = OSiMe3, trimethylsiloxo)", "ωB97M-V": 0.59, "PBE0-D3(BJ)": 0.99, "r²SCAN-D4": 1.08, "B2GP-PLYP-D3(BJ)": 0.87, "CCSD(T)": 0.71}, {"member": "e⁻ + SiF2(SH) → SiF2 + SH⁻ (X = SH, sulfanyl)", "ωB97M-V": -0.67, "PBE0-D3(BJ)": -0.24, "r²SCAN-D4": -0.13, "B2GP-PLYP-D3(BJ)": -0.4, "CCSD(T)": -0.53}, {"member": "e⁻ + SiF2(SMe) → SiF2 + SMe⁻ (X = SMe, methanethiolato)", "ωB97M-V": -0.34, "PBE0-D3(BJ)": 0.11, "r²SCAN-D4": 0.21, "B2GP-PLYP-D3(BJ)": -0.07, "CCSD(T)": -0.21}], "agreement": {"margin": 0.05, "all methods": {"on_each_member's_sign": {"agree": 32, "disagree": 3}, "on_each_pair's_order": {"agree": 545, "disagree": 9, "too_close_to_tell": 41}}, "PBE0-D3(BJ) against ωB97M-V": {"on_each_member's_sign": {"agree": 32, "disagree": 1, "too_close_to_tell": 2}, "on_each_pair's_order": {"agree": 561, "disagree": 2, "too_close_to_tell": 32}, "mean_difference": 0.4, "mean_absolute_difference_as_percent_of_the_mean_size": 35.5, "mean_absolute_difference_in_changes_between_members_as_percent_of_their_mean_size": 5.8}, "r²SCAN-D4 against ωB97M-V": {"on_each_member's_sign": {"agree": 32, "disagree": 3}, "on_each_pair's_order": {"agree": 558, "disagree": 3, "too_close_to_tell": 34}, "mean_difference": 0.477, "mean_absolute_difference_as_percent_of_the_mean_size": 42.3, "mean_absolute_difference_in_changes_between_members_as_percent_of_their_mean_size": 7.3}, "B2GP-PLYP-D3(BJ) against ωB97M-V": {"on_each_member's_sign": {"agree": 34, "disagree": 0, "too_close_to_tell": 1}, "on_each_pair's_order": {"agree": 563, "disagree": 2, "too_close_to_tell": 30}, "mean_difference": 0.268, "mean_absolute_difference_as_percent_of_the_mean_size": 23.8, "mean_absolute_difference_in_changes_between_members_as_percent_of_their_mean_size": 4.3}, "CCSD(T) against ωB97M-V": {"on_each_member's_sign": {"agree": 34, "disagree": 0}, "on_each_pair's_order": {"agree": 534, "disagree": 0, "too_close_to_tell": 27}, "mean_difference": 0.138, "mean_absolute_difference_as_percent_of_the_mean_size": 12.2, "mean_absolute_difference_in_changes_between_members_as_percent_of_their_mean_size": 4.0}}}, {"quantity": "the threshold at 0 K of dissociative ionisation, in eV", "methods_and_checks": ["A threshold is the least energy that an electron has to bring for the parts at rest, with no barrier or resonance calculated, and a negative one means that the step gives out energy. Single points in PySCF, in a triple-zeta basis with diffuse functions (quadruple zeta for CCSD(T)), on ωB97X-D3(BJ) structures, with a shared spin–orbit shift and, unless the value is vertical, zero-point energy. A member may never have been made. Each ion has the lowest form that any start reached. Other isomers weren't searched for, and may lie lower. The check that follows covers only the members that are marked as within it. On 16 measured thresholds of dissociative ionisation (of halomethanes, three hydrides and three carbonyls), ωB97M-V is off by a mean of 0.25 eV (2.1%), which passes the limit of 3% that was set beforehand, as do its trends."], "members": [{"member": "e⁻ + SiCpF2 → SiF2⁺ + Cp + 2 e⁻ (X = Cp)", "ωB97M-V": 11.61, "PBE0-D3(BJ)": 11.78, "r²SCAN-D4": 11.64, "B2GP-PLYP-D3(BJ)": 11.73, "CCSD(T)": 11.79}, {"member": "e⁻ + SiHF2 → SiF2⁺ + H + 2 e⁻ (X = H)", "ωB97M-V": 12.35, "PBE0-D3(BJ)": 12.44, "r²SCAN-D4": 12.44, "B2GP-PLYP-D3(BJ)": 12.39, "CCSD(T)": 12.5}, {"member": "e⁻ + SiMeF2 → SiF2⁺ + CH3 + 2 e⁻ (X = Me)", "ωB97M-V": 12.43, "PBE0-D3(BJ)": 12.56, "r²SCAN-D4": 12.38, "B2GP-PLYP-D3(BJ)": 12.43, "CCSD(T)": 12.52}, {"member": "e⁻ + SiEtF2 → SiF2⁺ + C2H5 + 2 e⁻ (X = Et)", "ωB97M-V": 12.24, "PBE0-D3(BJ)": 12.36, "r²SCAN-D4": 12.18, "B2GP-PLYP-D3(BJ)": 12.27, "CCSD(T)": 12.36}, {"member": "e⁻ + Si(nPr)F2 → SiF2⁺ + nPr + 2 e⁻ (X = nPr, propyl)", "ωB97M-V": 12.26, "PBE0-D3(BJ)": 12.38, "r²SCAN-D4": 12.2, "B2GP-PLYP-D3(BJ)": 12.28, "CCSD(T)": 12.38}, {"member": "e⁻ + Si(iPr)F2 → SiF2⁺ + iPr + 2 e⁻ (X = iPr, isopropyl)", "ωB97M-V": 12.09, "PBE0-D3(BJ)": 12.19, "r²SCAN-D4": 12.01, "B2GP-PLYP-D3(BJ)": 12.13, "CCSD(T)": 12.24}, {"member": "e⁻ + Si(nBu)F2 → SiF2⁺ + nBu + 2 e⁻ (X = nBu, butyl)", "ωB97M-V": 12.28, "PBE0-D3(BJ)": 12.4, "r²SCAN-D4": 12.22, "B2GP-PLYP-D3(BJ)": 12.3, "CCSD(T)": 12.39}, {"member": "e⁻ + Si(iBu)F2 → SiF2⁺ + iBu + 2 e⁻ (X = iBu, isobutyl)", "ωB97M-V": 12.29, "PBE0-D3(BJ)": 12.4, "r²SCAN-D4": 12.23, "B2GP-PLYP-D3(BJ)": 12.31, "CCSD(T)": 12.39}, {"member": "e⁻ + Si(tBu)F2 → SiF2⁺ + tBu + 2 e⁻ (X = tBu, tert-butyl)", "ωB97M-V": 12.02, "PBE0-D3(BJ)": 12.08, "r²SCAN-D4": 11.91, "B2GP-PLYP-D3(BJ)": 12.07, "CCSD(T)": 12.18}, {"member": "e⁻ + Si(CF3)F2 → SiF2⁺ + CF3 + 2 e⁻ (X = CF3, trifluoromethyl)", "ωB97M-V": 12.09, "PBE0-D3(BJ)": 12.09, "r²SCAN-D4": 12.01, "B2GP-PLYP-D3(BJ)": 12.04, "CCSD(T)": 12.16}, {"member": "e⁻ + Si(vinyl)F2 → SiF2⁺ + C2H3 + 2 e⁻ (X = vinyl, vinyl)", "ωB97M-V": 12.71, "PBE0-D3(BJ)": 12.84, "r²SCAN-D4": 12.68, "B2GP-PLYP-D3(BJ)": 12.78, "CCSD(T)": 12.83}, {"member": "e⁻ + SiPhF2 → SiF2⁺ + Ph + 2 e⁻ (X = Ph)", "ωB97M-V": 12.81, "PBE0-D3(BJ)": 12.93, "r²SCAN-D4": 12.76, "B2GP-PLYP-D3(BJ)": 12.92, "CCSD(T)": 12.94}, {"member": "e⁻ + Si(SiH3)F2 → SiF2⁺ + SiH3 + 2 e⁻ (X = SiH3, silyl)", "ωB97M-V": 11.84, "PBE0-D3(BJ)": 11.98, "r²SCAN-D4": 11.83, "B2GP-PLYP-D3(BJ)": 11.87, "CCSD(T)": 11.92}, {"member": "e⁻ + Si(SiMe3)F2 → SiF2⁺ + SiMe3 + 2 e⁻ (X = SiMe3, trimethylsilyl)", "ωB97M-V": 12.06, "PBE0-D3(BJ)": 12.17, "r²SCAN-D4": 12.01, "B2GP-PLYP-D3(BJ)": 12.07, "CCSD(T)": 12.12}, {"member": "e⁻ + SiF3 → SiF2⁺ + F + 2 e⁻ (X = F)", "ωB97M-V": 15.06, "PBE0-D3(BJ)": 15.12, "r²SCAN-D4": 15.23, "B2GP-PLYP-D3(BJ)": 15.15, "CCSD(T)": 15.27}, {"member": "e⁻ + SiF2Cl → SiF2⁺ + Cl + 2 e⁻ (X = Cl)", "ωB97M-V": 13.26, "PBE0-D3(BJ)": 13.41, "r²SCAN-D4": 13.43, "B2GP-PLYP-D3(BJ)": 13.27, "CCSD(T)": 13.35}, {"member": "e⁻ + SiF2Br → SiF2⁺ + Br + 2 e⁻ (X = Br)", "ωB97M-V": 12.48, "PBE0-D3(BJ)": 12.73, "r²SCAN-D4": 12.76, "B2GP-PLYP-D3(BJ)": 12.57, "CCSD(T)": 12.62}, {"member": "e⁻ + SiF2I → SiF2⁺ + I + 2 e⁻ (X = I)", "ωB97M-V": 11.71, "PBE0-D3(BJ)": 12.0, "r²SCAN-D4": 11.97, "B2GP-PLYP-D3(BJ)": 11.83, "CCSD(T)": 11.83}, {"member": "e⁻ + SiF2(NCO) → SiF2⁺ + NCO + 2 e⁻ (X = NCO, isocyanato)", "ωB97M-V": 13.56, "PBE0-D3(BJ)": 13.75, "r²SCAN-D4": 13.68, "B2GP-PLYP-D3(BJ)": 13.76, "CCSD(T)": 13.73}, {"member": "e⁻ + SiF2(NH2) → SiF2⁺ + NH2 + 2 e⁻ (X = NH2, amido)", "ωB97M-V": 13.17, "PBE0-D3(BJ)": 13.27, "r²SCAN-D4": 13.18, "B2GP-PLYP-D3(BJ)": 13.21, "CCSD(T)": 13.29}, {"member": "e⁻ + SiF2(NHMe) → SiF2⁺ + NHMe + 2 e⁻ (X = NHMe, methylamido)", "ωB97M-V": 12.88, "PBE0-D3(BJ)": 12.97, "r²SCAN-D4": 12.87, "B2GP-PLYP-D3(BJ)": 12.96, "CCSD(T)": 13.04}, {"member": "e⁻ + SiF2(NHtBu) → SiF2⁺ + NHtBu + 2 e⁻ (X = NHtBu, tert-butylamido)", "ωB97M-V": 12.95, "PBE0-D3(BJ)": 13.04, "r²SCAN-D4": 12.93, "B2GP-PLYP-D3(BJ)": 13.03, "CCSD(T)": 13.09}, {"member": "e⁻ + SiF2(NMe2) → SiF2⁺ + NMe2 + 2 e⁻ (X = NMe2, dimethylamido)", "ωB97M-V": 12.65, "PBE0-D3(BJ)": 12.73, "r²SCAN-D4": 12.61, "B2GP-PLYP-D3(BJ)": 12.75, "CCSD(T)": 12.82}, {"member": "e⁻ + SiF2(NEtMe) → SiF2⁺ + NEtMe + 2 e⁻ (X = NEtMe, ethylmethylamido)", "ωB97M-V": 12.61, "PBE0-D3(BJ)": 12.7, "r²SCAN-D4": 12.59, "B2GP-PLYP-D3(BJ)": 12.72, "CCSD(T)": 12.8}, {"member": "e⁻ + SiF2(NEt2) → SiF2⁺ + NEt2 + 2 e⁻ (X = NEt2, diethylamido)", "ωB97M-V": 12.61, "PBE0-D3(BJ)": 12.69, "r²SCAN-D4": 12.57, "B2GP-PLYP-D3(BJ)": 12.72, "CCSD(T)": 12.79}, {"member": "e⁻ + SiF2(NiPr2) → SiF2⁺ + NiPr2 + 2 e⁻ (X = NiPr2, diisopropylamido)", "ωB97M-V": 12.61, "PBE0-D3(BJ)": 12.69, "r²SCAN-D4": 12.55, "B2GP-PLYP-D3(BJ)": 12.7}, {"member": "e⁻ + SiF2(OH) → SiF2⁺ + OH + 2 e⁻ (X = OH, hydroxo)", "ωB97M-V": 13.98, "PBE0-D3(BJ)": 14.06, "r²SCAN-D4": 14.08, "B2GP-PLYP-D3(BJ)": 14.07, "CCSD(T)": 14.17}, {"member": "e⁻ + SiF2(OMe) → SiF2⁺ + OCH3 + 2 e⁻ (X = OMe, methoxo)", "ωB97M-V": 13.4, "PBE0-D3(BJ)": 13.44, "r²SCAN-D4": 13.42, "B2GP-PLYP-D3(BJ)": 13.55, "CCSD(T)": 13.65}, {"member": "e⁻ + SiF2(OEt) → SiF2⁺ + OEt + 2 e⁻ (X = OEt, ethoxo)", "note": "OEt keeps 1 imaginary mode, of up to 64i cm⁻¹, which pushing the atoms that way didn't remove.", "ωB97M-V": 13.39, "PBE0-D3(BJ)": 13.43, "r²SCAN-D4": 13.41, "B2GP-PLYP-D3(BJ)": 13.56, "CCSD(T)": 13.65}, {"member": "e⁻ + SiF2(OiPr) → SiF2⁺ + OiPr + 2 e⁻ (X = OiPr, isopropoxo)", "ωB97M-V": 13.5, "PBE0-D3(BJ)": 13.54, "r²SCAN-D4": 13.51, "B2GP-PLYP-D3(BJ)": 13.65, "CCSD(T)": 13.74}, {"member": "e⁻ + SiF2(OtBu) → SiF2⁺ + OtBu + 2 e⁻ (X = OtBu, tert-butoxo)", "ωB97M-V": 13.52, "PBE0-D3(BJ)": 13.57, "r²SCAN-D4": 13.54, "B2GP-PLYP-D3(BJ)": 13.68, "CCSD(T)": 13.75}, {"member": "e⁻ + SiF2(OSiH3) → SiF2⁺ + SiH3O + 2 e⁻ (X = OSiH3, siloxo)", "ωB97M-V": 14.18, "PBE0-D3(BJ)": 14.25, "r²SCAN-D4": 14.22, "B2GP-PLYP-D3(BJ)": 14.39, "CCSD(T)": 14.45}, {"member": "e⁻ + SiF2(OSiMe3) → SiF2⁺ + OSiMe3 + 2 e⁻ (X = OSiMe3, trimethylsiloxo)", "ωB97M-V": 14.28, "PBE0-D3(BJ)": 14.34, "r²SCAN-D4": 14.3, "B2GP-PLYP-D3(BJ)": 14.47, "CCSD(T)": 14.53}, {"member": "e⁻ + SiF2(SH) → SiF2⁺ + SH + 2 e⁻ (X = SH, sulfanyl)", "ωB97M-V": 12.39, "PBE0-D3(BJ)": 12.57, "r²SCAN-D4": 12.52, "B2GP-PLYP-D3(BJ)": 12.41, "CCSD(T)": 12.48}, {"member": "e⁻ + SiF2(SMe) → SiF2⁺ + SMe + 2 e⁻ (X = SMe, methanethiolato)", "ωB97M-V": 12.24, "PBE0-D3(BJ)": 12.41, "r²SCAN-D4": 12.35, "B2GP-PLYP-D3(BJ)": 12.29, "CCSD(T)": 12.36}], "agreement": {"margin": 0.05, "all methods": {"on_each_member's_sign": {"agree": 35, "disagree": 0}, "on_each_pair's_order": {"agree": 541, "disagree": 9, "too_close_to_tell": 45}}, "PBE0-D3(BJ) against ωB97M-V": {"on_each_member's_sign": {"agree": 35, "disagree": 0}, "on_each_pair's_order": {"agree": 557, "disagree": 0, "too_close_to_tell": 38}, "mean_difference": 0.109, "mean_absolute_difference_as_percent_of_the_mean_size": 0.8, "mean_absolute_difference_in_changes_between_members_as_percent_of_their_mean_size": 7.3}, "r²SCAN-D4 against ωB97M-V": {"on_each_member's_sign": {"agree": 35, "disagree": 0}, "on_each_pair's_order": {"agree": 552, "disagree": 8, "too_close_to_tell": 35}, "mean_difference": 0.0203, "mean_absolute_difference_as_percent_of_the_mean_size": 0.6, "mean_absolute_difference_in_changes_between_members_as_percent_of_their_mean_size": 11.8}, "B2GP-PLYP-D3(BJ) against ωB97M-V": {"on_each_member's_sign": {"agree": 35, "disagree": 0}, "on_each_pair's_order": {"agree": 564, "disagree": 0, "too_close_to_tell": 31}, "mean_difference": 0.0806, "mean_absolute_difference_as_percent_of_the_mean_size": 0.7, "mean_absolute_difference_in_changes_between_members_as_percent_of_their_mean_size": 8.2}, "CCSD(T) against ωB97M-V": {"on_each_member's_sign": {"agree": 34, "disagree": 0}, "on_each_pair's_order": {"agree": 530, "disagree": 0, "too_close_to_tell": 31}, "mean_difference": 0.154, "mean_absolute_difference_as_percent_of_the_mean_size": 1.2, "mean_absolute_difference_in_changes_between_members_as_percent_of_their_mean_size": 7.5}}}, {"quantity": "the threshold at 0 K of dissociative attachment, with the electron on what remains, in eV", "methods_and_checks": ["A threshold is the least energy that an electron has to bring for the parts at rest, with no barrier or resonance calculated, and a negative one means that the step gives out energy. Single points in PySCF, in a triple-zeta basis with diffuse functions (quadruple zeta for CCSD(T)), on ωB97X-D3(BJ) structures, with a shared spin–orbit shift and, unless the value is vertical, zero-point energy. A member may never have been made. Each ion has the lowest form that any start reached. Other isomers weren't searched for, and may lie lower. Thresholds of attachment aren't checked against measurements."], "members": [{"member": "e⁻ + SiCpF2 → SiF2⁻ + Cp (X = Cp)", "ωB97M-V": 0.62, "PBE0-D3(BJ)": 0.71, "r²SCAN-D4": 0.7, "B2GP-PLYP-D3(BJ)": 0.83, "CCSD(T)": 0.77}, {"member": "e⁻ + SiHF2 → SiF2⁻ + H (X = H)", "ωB97M-V": 1.36, "PBE0-D3(BJ)": 1.37, "r²SCAN-D4": 1.5, "B2GP-PLYP-D3(BJ)": 1.48, "CCSD(T)": 1.48}, {"member": "e⁻ + SiMeF2 → SiF2⁻ + CH3 (X = Me)", "ωB97M-V": 1.44, "PBE0-D3(BJ)": 1.49, "r²SCAN-D4": 1.44, "B2GP-PLYP-D3(BJ)": 1.52, "CCSD(T)": 1.5}, {"member": "e⁻ + SiEtF2 → SiF2⁻ + C2H5 (X = Et)", "ωB97M-V": 1.25, "PBE0-D3(BJ)": 1.29, "r²SCAN-D4": 1.24, "B2GP-PLYP-D3(BJ)": 1.36, "CCSD(T)": 1.34}, {"member": "e⁻ + Si(nPr)F2 → SiF2⁻ + nPr (X = nPr, propyl)", "ωB97M-V": 1.26, "PBE0-D3(BJ)": 1.31, "r²SCAN-D4": 1.26, "B2GP-PLYP-D3(BJ)": 1.37, "CCSD(T)": 1.36}, {"member": "e⁻ + Si(iPr)F2 → SiF2⁻ + iPr (X = iPr, isopropyl)", "ωB97M-V": 1.1, "PBE0-D3(BJ)": 1.12, "r²SCAN-D4": 1.07, "B2GP-PLYP-D3(BJ)": 1.22, "CCSD(T)": 1.22}, {"member": "e⁻ + Si(nBu)F2 → SiF2⁻ + nBu (X = nBu, butyl)", "ωB97M-V": 1.29, "PBE0-D3(BJ)": 1.33, "r²SCAN-D4": 1.27, "B2GP-PLYP-D3(BJ)": 1.4, "CCSD(T)": 1.37}, {"member": "e⁻ + Si(iBu)F2 → SiF2⁻ + iBu (X = iBu, isobutyl)", "ωB97M-V": 1.3, "PBE0-D3(BJ)": 1.34, "r²SCAN-D4": 1.28, "B2GP-PLYP-D3(BJ)": 1.4, "CCSD(T)": 1.38}, {"member": "e⁻ + Si(tBu)F2 → SiF2⁻ + tBu (X = tBu, tert-butyl)", "ωB97M-V": 1.03, "PBE0-D3(BJ)": 1.02, "r²SCAN-D4": 0.97, "B2GP-PLYP-D3(BJ)": 1.16, "CCSD(T)": 1.17}, {"member": "e⁻ + Si(CF3)F2 → SiF2⁻ + CF3 (X = CF3, trifluoromethyl)", "ωB97M-V": 1.09, "PBE0-D3(BJ)": 1.02, "r²SCAN-D4": 1.07, "B2GP-PLYP-D3(BJ)": 1.13, "CCSD(T)": 1.15}, {"member": "e⁻ + Si(vinyl)F2 → SiF2⁻ + C2H3 (X = vinyl, vinyl)", "ωB97M-V": 1.72, "PBE0-D3(BJ)": 1.77, "r²SCAN-D4": 1.74, "B2GP-PLYP-D3(BJ)": 1.88, "CCSD(T)": 1.81}, {"member": "e⁻ + SiPhF2 → SiF2⁻ + Ph (X = Ph)", "ωB97M-V": 1.82, "PBE0-D3(BJ)": 1.86, "r²SCAN-D4": 1.82, "B2GP-PLYP-D3(BJ)": 2.01, "CCSD(T)": 1.93}, {"member": "e⁻ + Si(SiH3)F2 → SiF2⁻ + SiH3 (X = SiH3, silyl)", "ωB97M-V": 0.84, "PBE0-D3(BJ)": 0.91, "r²SCAN-D4": 0.88, "B2GP-PLYP-D3(BJ)": 0.96, "CCSD(T)": 0.9}, {"member": "e⁻ + Si(SiMe3)F2 → SiF2⁻ + SiMe3 (X = SiMe3, trimethylsilyl)", "ωB97M-V": 1.07, "PBE0-D3(BJ)": 1.1, "r²SCAN-D4": 1.06, "B2GP-PLYP-D3(BJ)": 1.16, "CCSD(T)": 1.1}, {"member": "e⁻ + SiF3 → SiF2⁻ + F (X = F)", "ωB97M-V": 4.07, "PBE0-D3(BJ)": 4.05, "r²SCAN-D4": 4.29, "B2GP-PLYP-D3(BJ)": 4.24, "CCSD(T)": 4.25}, {"member": "e⁻ + SiF2Cl → SiF2⁻ + Cl (X = Cl)", "ωB97M-V": 2.27, "PBE0-D3(BJ)": 2.35, "r²SCAN-D4": 2.49, "B2GP-PLYP-D3(BJ)": 2.36, "CCSD(T)": 2.33}, {"member": "e⁻ + SiF2Br → SiF2⁻ + Br (X = Br)", "ωB97M-V": 1.49, "PBE0-D3(BJ)": 1.67, "r²SCAN-D4": 1.82, "B2GP-PLYP-D3(BJ)": 1.67, "CCSD(T)": 1.6}, {"member": "e⁻ + SiF2I → SiF2⁻ + I (X = I)", "ωB97M-V": 0.72, "PBE0-D3(BJ)": 0.94, "r²SCAN-D4": 1.02, "B2GP-PLYP-D3(BJ)": 0.93, "CCSD(T)": 0.81}, {"member": "e⁻ + SiF2(NCO) → SiF2⁻ + NCO (X = NCO, isocyanato)", "ωB97M-V": 2.56, "PBE0-D3(BJ)": 2.68, "r²SCAN-D4": 2.74, "B2GP-PLYP-D3(BJ)": 2.86, "CCSD(T)": 2.71}, {"member": "e⁻ + SiF2(NH2) → SiF2⁻ + NH2 (X = NH2, amido)", "ωB97M-V": 2.18, "PBE0-D3(BJ)": 2.2, "r²SCAN-D4": 2.24, "B2GP-PLYP-D3(BJ)": 2.31, "CCSD(T)": 2.27}, {"member": "e⁻ + SiF2(NHMe) → SiF2⁻ + NHMe (X = NHMe, methylamido)", "ωB97M-V": 1.89, "PBE0-D3(BJ)": 1.91, "r²SCAN-D4": 1.92, "B2GP-PLYP-D3(BJ)": 2.06, "CCSD(T)": 2.02}, {"member": "e⁻ + SiF2(NHtBu) → SiF2⁻ + NHtBu (X = NHtBu, tert-butylamido)", "ωB97M-V": 1.95, "PBE0-D3(BJ)": 1.98, "r²SCAN-D4": 1.99, "B2GP-PLYP-D3(BJ)": 2.12, "CCSD(T)": 2.07}, {"member": "e⁻ + SiF2(NMe2) → SiF2⁻ + NMe2 (X = NMe2, dimethylamido)", "ωB97M-V": 1.66, "PBE0-D3(BJ)": 1.67, "r²SCAN-D4": 1.67, "B2GP-PLYP-D3(BJ)": 1.84, "CCSD(T)": 1.81}, {"member": "e⁻ + SiF2(NEtMe) → SiF2⁻ + NEtMe (X = NEtMe, ethylmethylamido)", "ωB97M-V": 1.62, "PBE0-D3(BJ)": 1.64, "r²SCAN-D4": 1.64, "B2GP-PLYP-D3(BJ)": 1.81, "CCSD(T)": 1.78}, {"member": "e⁻ + SiF2(NEt2) → SiF2⁻ + NEt2 (X = NEt2, diethylamido)", "ωB97M-V": 1.61, "PBE0-D3(BJ)": 1.63, "r²SCAN-D4": 1.63, "B2GP-PLYP-D3(BJ)": 1.81, "CCSD(T)": 1.78}, {"member": "e⁻ + SiF2(NiPr2) → SiF2⁻ + NiPr2 (X = NiPr2, diisopropylamido)", "ωB97M-V": 1.62, "PBE0-D3(BJ)": 1.62, "r²SCAN-D4": 1.61, "B2GP-PLYP-D3(BJ)": 1.79}, {"member": "e⁻ + SiF2(OH) → SiF2⁻ + OH (X = OH, hydroxo)", "ωB97M-V": 2.99, "PBE0-D3(BJ)": 3.0, "r²SCAN-D4": 3.14, "B2GP-PLYP-D3(BJ)": 3.16, "CCSD(T)": 3.15}, {"member": "e⁻ + SiF2(OMe) → SiF2⁻ + OCH3 (X = OMe, methoxo)", "ωB97M-V": 2.41, "PBE0-D3(BJ)": 2.38, "r²SCAN-D4": 2.47, "B2GP-PLYP-D3(BJ)": 2.65, "CCSD(T)": 2.63}, {"member": "e⁻ + SiF2(OEt) → SiF2⁻ + OEt (X = OEt, ethoxo)", "note": "OEt keeps 1 imaginary mode, of up to 64i cm⁻¹, which pushing the atoms that way didn't remove.", "ωB97M-V": 2.4, "PBE0-D3(BJ)": 2.37, "r²SCAN-D4": 2.46, "B2GP-PLYP-D3(BJ)": 2.65, "CCSD(T)": 2.63}, {"member": "e⁻ + SiF2(OiPr) → SiF2⁻ + OiPr (X = OiPr, isopropoxo)", "ωB97M-V": 2.5, "PBE0-D3(BJ)": 2.48, "r²SCAN-D4": 2.57, "B2GP-PLYP-D3(BJ)": 2.74, "CCSD(T)": 2.72}, {"member": "e⁻ + SiF2(OtBu) → SiF2⁻ + OtBu (X = OtBu, tert-butoxo)", "ωB97M-V": 2.53, "PBE0-D3(BJ)": 2.51, "r²SCAN-D4": 2.6, "B2GP-PLYP-D3(BJ)": 2.77, "CCSD(T)": 2.73}, {"member": "e⁻ + SiF2(OSiH3) → SiF2⁻ + SiH3O (X = OSiH3, siloxo)", "ωB97M-V": 3.19, "PBE0-D3(BJ)": 3.18, "r²SCAN-D4": 3.27, "B2GP-PLYP-D3(BJ)": 3.48, "CCSD(T)": 3.43}, {"member": "e⁻ + SiF2(OSiMe3) → SiF2⁻ + OSiMe3 (X = OSiMe3, trimethylsiloxo)", "ωB97M-V": 3.28, "PBE0-D3(BJ)": 3.27, "r²SCAN-D4": 3.35, "B2GP-PLYP-D3(BJ)": 3.56, "CCSD(T)": 3.51}, {"member": "e⁻ + SiF2(SH) → SiF2⁻ + SH (X = SH, sulfanyl)", "ωB97M-V": 1.4, "PBE0-D3(BJ)": 1.5, "r²SCAN-D4": 1.58, "B2GP-PLYP-D3(BJ)": 1.5, "CCSD(T)": 1.47}, {"member": "e⁻ + SiF2(SMe) → SiF2⁻ + SMe (X = SMe, methanethiolato)", "ωB97M-V": 1.25, "PBE0-D3(BJ)": 1.35, "r²SCAN-D4": 1.41, "B2GP-PLYP-D3(BJ)": 1.38, "CCSD(T)": 1.35}], "agreement": {"margin": 0.05, "all methods": {"on_each_member's_sign": {"agree": 35, "disagree": 0}, "on_each_pair's_order": {"agree": 539, "disagree": 8, "too_close_to_tell": 48}}, "PBE0-D3(BJ) against ωB97M-V": {"on_each_member's_sign": {"agree": 35, "disagree": 0}, "on_each_pair's_order": {"agree": 557, "disagree": 0, "too_close_to_tell": 38}, "mean_difference": 0.0354, "mean_absolute_difference_as_percent_of_the_mean_size": 2.7, "mean_absolute_difference_in_changes_between_members_as_percent_of_their_mean_size": 7.2}, "r²SCAN-D4 against ωB97M-V": {"on_each_member's_sign": {"agree": 35, "disagree": 0}, "on_each_pair's_order": {"agree": 552, "disagree": 7, "too_close_to_tell": 36}, "mean_difference": 0.0694, "mean_absolute_difference_as_percent_of_the_mean_size": 4.4, "mean_absolute_difference_in_changes_between_members_as_percent_of_their_mean_size": 11.8}, "B2GP-PLYP-D3(BJ) against ωB97M-V": {"on_each_member's_sign": {"agree": 35, "disagree": 0}, "on_each_pair's_order": {"agree": 563, "disagree": 0, "too_close_to_tell": 32}, "mean_difference": 0.165, "mean_absolute_difference_as_percent_of_the_mean_size": 9.2, "mean_absolute_difference_in_changes_between_members_as_percent_of_their_mean_size": 8.4}, "CCSD(T) against ωB97M-V": {"on_each_member's_sign": {"agree": 34, "disagree": 0}, "on_each_pair's_order": {"agree": 529, "disagree": 0, "too_close_to_tell": 32}, "mean_difference": 0.129, "mean_absolute_difference_as_percent_of_the_mean_size": 7.1, "mean_absolute_difference_in_changes_between_members_as_percent_of_their_mean_size": 7.4}}}]}